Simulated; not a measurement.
{"formula": "RbBaScSi3O9", "space_group": "P2_1/c", "property": "point defect", "of": {"defect": "F on O's site", "site": ["O", "4e", 0.0998, 0.7149, 0.0048]}, "method": {"name": "HSE06 supercell at one k-point, with the atoms held where r²SCAN left them after a search in PBEsol, and corrected for its size", "program": "VASP 6.6.1, with our DFT code for the band gap and the permittivities, and pydefect 0.10.1 for the correction"}, "notes": ["Only the nearest neighbours are listed, so longer bonds may be left out.", "The remaining notes are on the crystal's structure and ground state.", "The gap in r²SCAN is typically 20 to 30% too narrow, by our tests."], "caution": "Some of these results are doubtful; see the notes after them.", "structure": {"cell": {"a": 6.97, "b": 10.226, "c": 13.758, "beta": 120.36}, "sites": [["Rb", "4e", 0.1648, 0.0537, 0.4207], ["Ba", "4e", 0.1711, 0.0588, 0.9122], ["Sc", "4e", 0.4777, 0.5039, 0.7343], ["Si", "4e", 0.1155, 0.2482, 0.6229], ["Si", "4e", 0.2503, 0.7465, 0.816], ["Si", "4e", 0.3698, 0.7357, 0.058], ["O", "4e", 0.0092, 0.2478, 0.2067], ["O", "4e", 0.0998, 0.7149, 0.0048], ["O", "4e", 0.1939, 0.1072, 0.1107], ["O", "4e", 0.2408, 0.6297, 0.7364], ["O", "4e", 0.2793, 0.1275, 0.6536], ["O", "4e", 0.3014, 0.6069, 0.295], ["O", "4e", 0.4097, 0.706, 0.9498], ["O", "4e", 0.44, 0.6132, 0.5899], ["O", "4e", 0.4945, 0.1252, 0.352]], "relaxed_in": "r²SCAN", "starting_structure": "a measured one from the Crystallography Open Database"}, "values": {"host_band_gap_eV": 6.5, "stable_charges": [1, -1], "transition_levels": [{"charges": "+1/-1", "above_valence_band_eV": 5.16, "below_conduction_band_eV": 1.34}]}, "ground_state": {"method": "r²SCAN", "program": "our DFT code", "energy_above_hull_meV_per_atom": 0, "magnetic_order": "none"}, "notes_on_the_results": {"notes": ["Charges from +1 to −1 were calculated, in a supercell of 120 atoms whose images lie 12.4 Å apart. There, at one mean-value k-point, away from Γ, VASP relaxed 14 defect structures with PBEsol, and then, with r²SCAN, the best at each charge that the defect held. A relaxation stops, often at its first step in the second functional, once it is predicted to gain under 4 meV more in the first or 8 meV in the second, and that gain is counted. One that runs out of steps may have up to 50 meV left. The size correction (after Kumagai and Oba) uses a static permittivity of 8.5 to 10.1 by axis. Of three sites it is on the one that is lowest at a charge of +1, by 0.36 and 0.40 eV in PBEsol. Its other charges were started only there, and on another site its levels may differ. Of the nine sites that O has, only three were calculated.", "VASP then ran HSE06 on four of the defect's structures and on the perfect cell, with the atoms held. Those are the states that were stable in r²SCAN or might become so, and the hybrid hasn't tested any other charge. The valence-band top is the perfect cell's highest level, moved by r²SCAN's step from its k-point to the true top, and the gap of 6.5 eV is HSE06's by our DFT code.", "As the Fermi level rises through the gap, the defect's charge goes from +1 to −1. (+1/−1) lies 5.16 eV above the valence-band top and 1.34 eV below the conduction-band bottom. It takes more than one electron at once (negative U), and there the charge 0 lies 1.26 eV higher by a hydrogen-like estimate.", "Counting from the valence-band top, the study from r²SCAN's energies, in the same gap, has (+1/−1) at 5.13 eV.", "At a charge of +1, it has 1 Si at 1.64 Å, where O had 2 Si at 1.66 Å (of which 1 Si is now 2.97 Å away), and lies 0.4 Å off the site, and one Si atom has moved 1.0 Å away from the defect's site. At a charge of −1, it has 1 Si at 1.89 Å, 1 Ba at 2.48 Å and 1 Rb at 2.49 Å, where O had 2 Si at 1.66 Å (of which 1 Si is now 2.81 Å away), and lies 1.5 Å off the site.", "HSE06 often makes so wide a gap too narrow, by a few tenths of an eV or, in the widest, by over 2 eV, so levels may lie further from one edge or both than is given, and one just inside the true gap may be missed."], "on_the_method": {"known_error": "Twenty donors' levels were 0.13 eV from measured ones on average, but the eight deeper than 0.1 eV were 0.3 off and the worst 1.2."}}, "run_times": {"this_property": ["Our DFT code, r²SCAN single point (60 atoms, 12 k-points): 15 s on 16 vCPUs (Intel Xeon).", "Our DFT code, HSE06 single point with band energies (60 atoms, 8 k-points, bands at 1 k-point): 5.2 min on 32 vCPUs (Intel Xeon).", "Our DFT code, r²SCAN single point with band energies (60 atoms, 36 k-points, bands at 4 k-points): 16 s on 16 vCPUs (AMD EPYC).", "Our DFT code, r²SCAN DFPT Γ-point phonons, permittivity and Born charges with their ground state (60 atoms, 12 k-points, further k-points of its own for the field's response): 4.9 min on 16 vCPUs (Intel Xeon).", "pydefect, finite-size charge corrections, 20 runs: 2 to 3 s each on 4 vCPUs, summing to 43 s.", "Its runs, timed or not, include those on the perfect crystal, and the semilocal search for the defect's structures."]}}